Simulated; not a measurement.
{"formula": "LaPd5Ag2", "space_group": "I4/mmm", "property": "orbital make-up of the electronic states", "method": {"name": "r²SCAN, with Löwdin's projections of the states", "program": "our DFT code", "known_error": "In our tests on 61 crystals, our DFT code and VASP agreed within 0.05 eV on a centre and 1 point on a share nine times in ten, but another choice of orbitals often changes a share by 10 to 60% of itself, and typically moves a centre by 0.1 eV, or by 0.3 for an early metal's d and 0.7 for a metal's p."}, "notes": ["Our DFT code projects the states on free atoms' orbitals, made orthogonal by Löwdin's method, and our own script averages over energy, so counts and shares are approximate.", "A shell's centre is the mean energy of the middle 80% of its filled states, over all its element's atoms, and its marks are the means around their 10% and 90% points. Its count includes its share of the bonds, so a formally empty shell has one too.", "Energies are from the Fermi level, and states are counted down to −12 eV, or −17 for La 5d. A shell may have gaps between its marks, so its centre is a mean and needn't be a level. Weight in a distant band can pull a mark far out, and the centre too.", "Densities of states are of both spins, and are converged to about 5%, except beside narrow peaks and in dips. Those at the Fermi level are averaged over about 0.1 eV, so beside a steep edge they take in its tail.", "The d shell of La is wide enough to take in part of the neighbours' states, so its weight in the filled states and at the Fermi level can be too high.", "The f shell of La is empty in the free atom, so its count is mixed in from other states, and its weight in the filled states and at the Fermi level depends much on the projection."], "caution": "Some of these results are doubtful; see the notes after them.", "values": {"filled_shells": {"La 5d": {"electrons_per_atom": 2.1, "centre_eV": -2.91, "lower_mark_eV": -4.5, "upper_mark_eV": -1.0}, "La 4f": {"electrons_per_atom": 0.3, "centre_eV": -2.2, "lower_mark_eV": -3.7, "upper_mark_eV": -0.9}, "Pd 4d": {"electrons_per_atom": 9.4, "centre_eV": -2.35, "lower_mark_eV": -4.1, "upper_mark_eV": -1.0}, "Ag 4d": {"electrons_per_atom": 9.8, "centre_eV": -4.3, "lower_mark_eV": -5.3, "upper_mark_eV": -2.1}}, "states_at_the_fermi_level_per_eV_per_atom": 0.23, "mean_states_per_eV_per_atom_in_ranges_from_the_fermi_level": {"−1.5 to 0 eV": 1.1, "−0.3 to 0 eV": 0.25, "0 to 0.3 eV": 0.21, "0 to 1.5 eV": 0.28}, "shares_at_the_fermi_level_percent": {"Pd 4d": 24, "La 5d": 17, "Ag 4d": 5, "La 4f": 1, "the rest": 52}, "states_at_the_fermi_level_per_eV_per_atom_of_its_element": {"La 5d": 0.31, "La 4f": 0.025, "Pd 4d": 0.091, "Ag 4d": 0.048}}, "structure": {"cell": {"a": 4.218, "c": 15.573}, "sites": [["La", "2a", 0, 0, 0], ["Pd", "2b", 0, 0, 0.5], ["Pd", "8g", 0, 0.5, 0.1308], ["Ag", "4e", 0, 0, 0.2513]], "relaxed_in": "r²SCAN", "starting_structure": "a calculated one from the Alexandria database"}, "ground_state": {"method": "r²SCAN", "program": "our DFT code", "energy_above_hull_meV_per_atom": 19, "magnetic_order": "none"}, "notes_on_the_results": {"notes": ["Within 1.5 eV of the Fermi level the density of states, per eV and atom and averaged over about 0.1 eV, is highest (2.63) at the lower end of that range. Within 1.5 eV of the Fermi level it is lowest (0.15) at +0.45 eV.", "The rest of the states lies in shells that aren't named, such as most elements' outer s, or in no orbital, as between the atoms. At the Fermi level it is so large that the named shells are a poor description. Most metals' empty p shells aren't projected on, so their neighbours' counts and shares take in part of that weight."]}, "run_times": {"this_property": ["Our DFT code, r²SCAN single point with density of states (8 atoms, 9×9×9 k-mesh, 16×16×16 k-mesh for the density of states): 19 s on 16 vCPUs (AMD EPYC)."]}}